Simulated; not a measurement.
{"formula": "Ba12CaAg5", "space_group": "Immm", "property": "electric field gradients and quadrupole couplings", "method": {"name": "r²SCAN", "program": "dft", "known_error": "In our tests on 74 crystals, none a known magnet or with a U, 83 quadrupole couplings lay typically 10% from the measured ones, but small ones can be far off, and in four salts with nearly degenerate d orbitals Fe's Mössbauer splittings were mostly 1.6 to 3 times too large."}, "notes": ["The remaining notes are on the crystal's structure and ground state.", "r²SCAN can give a metal moments that are too large, or that the real one lacks, and can choose the wrong order."], "caution": "Some of these results are doubtful; see the notes after them.", "structure": {"cell": {"a": 11.459, "b": 11.975, "c": 12.546}, "sites": [["Ba", "8l", 0, 0.1854, 0.294], ["Ba", "8m", 0.312, 0, 0.1756], ["Ba", "8n", 0.2043, 0.3236, 0], ["Ca", "2a", 0, 0, 0], ["Ag", "2c", 0.5, 0.5, 0], ["Ag", "4h", 0, 0.374, 0.5], ["Ag", "4j", 0.5, 0, 0.3844]], "relaxed_in": "r²SCAN", "starting_structure": "a calculated one from the Alexandria database"}, "values": {"sites": null}, "ground_state": {"method": "r²SCAN", "program": "dft", "energy_above_hull_meV_per_atom": 19, "magnetic_order": "ferromagnetic", "kind_of_order_is_decided_in_this_method": false}, "notes_on_the_results": {"notes": ["The run for the nuclei lost most of the crystal's weak moments, so its values aren't those of the magnetic state.", "The gradients are for atoms at rest. Vzz is the tensor's principal value of largest size, in 10²¹ V/m², and η its asymmetry. C_Q is the size of eQVzz/h, for ¹³⁷Ba, which has spin 3/2 and Q = +236 mb (Stone, IAEA, INDC(NDS)-0833, 2021). A site's number counts its element's sites in the structure's order. None is given as a value, since a gradient at Ba didn't settle.", "The gradient at Ba1 didn't settle, since its Vzz of about −4.06 changes by 1.05 on a coarser mesh of k-points.", "The gradient at Ba2 didn't settle, since its Vzz of about −1.18 changes by 1.97 on a coarser mesh of k-points.", "At Ba3, Vzz = −2.88 at 25° to its shortest bond (to Ag) and η = 0.75, so ¹³⁷Ba has C_Q = 16.4 MHz and its NQR line at 8.95 MHz. A coarser mesh of k-points changes it by 15%.", "Vzz at other sites: Ca +0.66, Ag1 −12.5, Ag2 +6.59, Ag3 +6.39. Vzz at Ca is unsure, since it changes much with the k-points.", "At another element's site that isn't called unsure, a coarser mesh of k-points may change the gradient by up to a quarter, or by 0.04 × 10²¹ V/m² where it is small.", "The remaining notes are on the crystal's structure and ground state.", "The magnetic order is undecided, since a rougher run with opposed spins, which are slight within the atomic spheres, ended near or below parallel spins and wasn't followed up."]}, "run_times": {"this_property": ["r²SCAN single point with electric field gradients, 2 runs (18 atoms, spin-polarised): 12 min (6×6×6 k-mesh) and 23 min (108 k-points) on 16 vCPUs (AMD EPYC)."]}}